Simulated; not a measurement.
{"reaction": "[RuO(OH)₄] + HF ⇌ [RuO₂F(OH)(H₂O)] + H₂O", "what": "Exchange of hydroxide, oxide or water for HF, to give Ru(VI) with 1 × fluoride, at a net charge of 0", "ligand": {"name": "fluoride", "as_a_neutral_molecule": "HF", "SMILES_without_its_movable_protons,_and_with_its_donors_numbered": "[F-:1]"}, "about": "An equilibrium in water at 25 °C and infinite dilution, of the sort that decides what wet etches, cleans and polishes dissolve and keep in solution. A complex here has one central atom, and is given in its lowest form found, with whatever number of bound waters that has. Ions and ligands are crossed to fill series, so many of these species would really precipitate, polymerise or react further, or form too slowly to be seen, and none of that is considered.", "series": ["Exchange of hydroxide, oxide or water for HF, to give M(VI) with 1 × fluoride, at a net charge of 0", "Exchange of hydroxide, oxide or water for L, with a charge of 0, to give Ru(VI) with 1 × L, at a net charge of 0", "Exchange of hydroxide, oxide or water for HF, to give Ru(VI) with n × fluoride, at a net charge of 0", "Exchange of hydroxide, oxide or water for HF, to give Ru(VI) with 1 × fluoride, at a net charge of q"], "method": {"solvent": "There are two models of the water, both inside a continuum. The fuller one gives each solute 12 explicit outer waters, beyond any that are bound to its centre. The other has no outer waters. The continuum has no hydrogen bonds, and hydrates small or highly charged ions too weakly, so without outer waters a reaction that neutralises charge is often too favourable by many powers of ten.", "structures": "The learned potential OrbMol-v2, with a cheap continuum and corrections from DFT, searched the number of bound waters, the donors, the protons' places, the shape and the conformation. The lowest forms were then relaxed in B3LYP-D4 by PySCF, in C-PCM water with SMD's radii, with def2-SVP on H to F, def2-TZVP on heavier atoms (less the main groups' f functions), and diffuse functions on N, chalcogens and halogens. They were ranked by their free energy in ωB97M-V, the main method, less 8 kJ/mol for each bound water, which is our estimate of its gain from outer waters. The lowest was given outer waters, as were any close second and any likely form with one or two more bound waters, which may last only among outer ones. The lowest of those was then taken, by that method and the potential's vibrations, or by DFT's own where those were in doubt. It's used in every method. The model with no outer waters uses the form from which that cluster was begun, which needn't be its own lowest. Except under its clusters, a species is described below as it is with no outer waters.", "outer_waters": "The learned potential searched about 250 arrangements of the outer waters on that form, and B3LYP-D4 relaxed the whole of the likeliest cluster in which the solute keeps its protons and ligands. Its vibrations are from one-sided differences of DFT's forces, less the potential's estimate of their anharmonic error. A solute X has the chemical potential of X(H₂O)₁₂, less that of (H₂O)₁₂ at a twelfth of the liquid's concentration. One minimum so stands for the liquid's many arrangements. Bound waters may come off as it relaxes, which leaves more than 12 outer ones, and those further ones are subtracted at water's own chemical potential. The solute's conformation isn't searched again among the waters, so it may keep an inner hydrogen bond that they would really open. A free ligand, or an ion with only water's ligands, usually has the mean of two or three independent searches. Any CCSD(T) value with outer waters is ωB97M-V's, plus what CCSD(T) changes in the reaction without them, in which each proton is for this counted as H₃O⁺ less H₂O. There is none if a species has another form among the waters.", "free_energies": "All methods share the terms for nuclear motion: a rigid rotor with B3LYP-D4's unscaled harmonic vibrations, from differences of its forces, with Grimme's free-rotor entropy for modes under about 100 cm⁻¹. Small imaginary wavenumbers, which waters' nearly free turns often give, count as real. The terms include the spin's multiplicity and the symmetry number, which for a complex and its clusters is that of its donors on the nearest ideal polyhedron, halved if it's chiral and its ligand isn't. A linear complex has the whole molecule's, if that is larger. Other forms, conformers and orbital degeneracy aren't counted. Solutes are at 1 mol/L, and water is the pure liquid.", "stand_ins": "So it searched again, with a closed-shell element standing in for the centre, for the outer waters of [RuO(OH)₄], and for the outer waters of [RuO₂F(OH)(H₂O)]. DFT relaxed both results with the real element, and the second was taken if it was clearly lower or a new form.", "energies": "Final energies are single points by PySCF, in the def2-TZVPD basis with density fitting, in SMD's continuum of water at 25 °C, with SMD18's radii for Br and I and at least 2 Å for each metal. Elements past Kr have def2's scalar-relativistic core potentials, and there is no other relativity, no spin–orbit coupling and no counterpoise correction. The second continuum is C-PCM, with 1.2 times the van der Waals radii (1.32 Å for H, and at least 2.4 Å for metals) and no surface tensions. The values in a vacuum are on the same structures. There most ions with two or more negative charges don't bind their last electrons, which only the basis holds in. Open shells are unrestricted. Several fillings of the centre's open shell were tried where its levels lie close.", "water": "With outer waters, a water molecule's chemical potential is the step from (H₂O)₁₂ to (H₂O)₁₃, by the means of about 16 searches of each. Without them, it's that of one molecule in the continuum, at 55.34 mol/L.", "properties": "Charges, spins and Wiberg's bond orders are of ωB97M-V's orbitals in SMD, in intrinsic atomic orbitals that are built on the free atoms' Hartree–Fock orbitals. The frontier levels are that calculation's too, where the lowest empty one is often a diffuse state, and the dipole is about the centre of mass.", "tests": "Of 464 species that were searched again with twice the starts, 13 came out over 14 kJ/mol lower with outer waters, which is 2.5 powers of ten in a constant, and 13 as much higher. The largest fall was 25 kJ/mol. Of 925 searches of outer waters on ions that had several, 1 ended over 25 kJ/mol above their middle one, or the lower of two. Such a stray is left out, but wouldn't be noticed in a complex with a ligand, which nearly always has only one. In 189 reactions with no outer waters, ωB97M-V/def2-QZVPPD was 2.9 kJ/mol from the main method on average (4.2% of their free energies' mean size). In 189 reactions with no outer waters, ωB97M-V by Psi4 was 0.9 kJ/mol from the main method on average (1.3% of their free energies' mean size).", "runs": "The runs below include those on rival forms, whose warnings needn't apply to the forms that are used."}, "doubts": ["Some of these results are doubtful; see the notes after them."], "results": [{"model": "with 12 outer waters", "equation": "[RuO(OH)₄] + HF ⇌ [RuO₂F(OH)(H₂O)] + H₂O", "known_error": "We found too few measured constants of this sort to check it. As a rough guide, this is the check of our binding constants. Against 553 binding constants that were measured, or follow from measured constants, ωB97M-V's values with 12 outer waters were 2.5 powers of ten off on average (50% of their mean size), with a mean error of +1.8.", "scatter": "Independent searches of one solute's outer waters scatter by about 6 kJ/mol, which here is a standard deviation of about 1.3 in the value.", "log₁₀ K of exchange": {"ωB97M-V": -0.1, "PBE0-D3(BJ)": 1.6, "r²SCAN-D4": -0.3}, "agreement": "The 3 methods differ in sign, and span 1.9. They share the structures and the model of the water, whose errors aren't in that spread."}, {"model": "with no outer waters", "equation": "[RuO(OH)₄] + HF ⇌ [RuO₂F(OH)(H₂O)] + H₂O", "known_error": "We found too few measured constants of this sort to check it. As a rough guide, this is the check of our binding constants. Against 553 binding constants that were measured, or follow from measured constants, ωB97M-V's values with no outer waters were 9.3 powers of ten off on average (185% of their mean size), with a mean error of +9.3.", "log₁₀ K of exchange": {"ωB97M-V": -1.4, "PBE0-D3(BJ)": -1.2, "r²SCAN-D4": -1.6, "LC-ωPBE-D3(BJ)": 0.7}, "agreement": "The 4 methods differ in sign, and span 2.3, or 164% of ωB97M-V's value. They share the structures and the model of the water, whose errors aren't in that spread.", "in_another_continuum": {"ωB97M-V in C-PCM": -3.4}}], "free_energy's_parts_kJ_per_mol": {"ωB97M-V energy in a vacuum": 76.4, "ωB97M-V SMD solvation": -63.9, "B3LYP-D4 nuclear motion, with spin and symmetry": -4.4, "total with no outer waters": 8.1, "ωB97M-V change to the model with outer waters": -7.7, "total with 12 outer waters": 0.5}, "species": [{"species": "[RuO(OH)₄]", "spin": "singlet", "spins_tried": ["triplet", "singlet"], "coordination_number": 5, "shape": "distorted square pyramidal", "bonds_to_the_centre": [{"donor": "O", "B3LYP-D4_lengths_Å": [1.636], "ωB97M-V_bond_orders": [1.68]}, {"donor": "OH", "B3LYP-D4_lengths_Å": [1.892, 1.893, 1.893, 1.893], "ωB97M-V_bond_orders": [0.7, 0.7, 0.7, 0.7]}], "ωB97M-V_charges_e": {"Ru": 1.88, "OH, on average": -0.37, "O": -0.41}, "most_positive_proton": {"on": "O", "ωB97M-V_charge_e": 0.408, "B3LYP-D4_bond_length_Å": 0.976}, "ωB97M-V_levels_eV": {"highest filled": -11.274, "lowest empty": -1.442}, "ωB97M-V_dipole_D": 0.6, "ωB97M-V_SMD_solvation_energy_kJ_per_mol": -49.8, "B3LYP-D4_zero_point_energy_kJ_per_mol": 158.2, "symmetry_number": 4, "searched": {"relaxations by the learned potential": 660, "constitutions ranked by DFT": 39, "forms that DFT began to relax": 20}, "other_forms": [{"form": "[RuO₂(OH)₂(H₂O)]", "spin": "triplet", "shape": "trigonal bipyramidal", "donors": {"O": 2, "OH": 2, "H₂O": 1}, "free_energy_above_it_with_no_outer_waters_kJ_per_mol": {"ωB97M-V": 28.6, "PBE0-D3(BJ)": 22.5, "r²SCAN-D4": 25.8, "LC-ωPBE-D3(BJ)": 19.2}}], "forms_compared_with_outer_waters": {"about": "Each is from its own search, and as DFT left it. Their free energies are by ωB97M-V and the learned potential's vibrations, and are unsure by about 10 kJ/mol. ", "forms": [{"form": "[RuO(OH)₄]", "spin": "singlet", "shape": "square pyramidal", "donors": {"OH": 4, "O": 1}, "free_energy_kJ_per_mol": 0}, {"form": "[RuO₂(OH)₂(H₂O)]", "spin": "triplet", "shape": "trigonal bipyramidal", "donors": {"O": 2, "OH": 2, "H₂O": 1}, "free_energy_kJ_per_mol": 9}]}, "its_clusters_with_outer_waters": [{"hydrogen_bonds_given_to_the_outer_waters": 3, "hydrogen_bonds_taken_from_them": 4, "ωB97M-V_charge_on_them_e": 0.06, "B3LYP-D4_bonds_to_the_centre_Å": {"O": [1.637], "OH": [1.889, 1.89, 1.891, 1.909]}, "ωB97M-V_chemical_potential_less_that_with_no_outer_waters_kJ_per_mol": 18.0}, {"hydrogen_bonds_given_to_the_outer_waters": 4, "hydrogen_bonds_taken_from_them": 5, "ωB97M-V_charge_on_them_e": 0.05, "B3LYP-D4_bonds_to_the_centre_Å": {"O": [1.636], "OH": [1.89, 1.891, 1.895, 1.902]}, "ωB97M-V_chemical_potential_less_that_with_no_outer_waters_kJ_per_mol": 11.6}, {"hydrogen_bonds_given_to_the_outer_waters": 3, "hydrogen_bonds_taken_from_them": 5, "ωB97M-V_charge_on_them_e": 0.02, "B3LYP-D4_bonds_to_the_centre_Å": {"O": [1.636], "OH": [1.887, 1.889, 1.899, 1.905]}, "ωB97M-V_chemical_potential_less_that_with_no_outer_waters_kJ_per_mol": 22.0}]}, {"species": "HF", "spin": "singlet", "most_positive_proton": {"on": "F", "ωB97M-V_charge_e": 0.511, "B3LYP-D4_bond_length_Å": 0.936}, "ωB97M-V_most_negative_donor's_charge_e": -0.51, "ωB97M-V_levels_eV": {"highest filled": -14.327, "lowest empty": 2.126}, "ωB97M-V_dipole_D": 2.17, "ωB97M-V_SMD_solvation_energy_kJ_per_mol": -17.9, "B3LYP-D4_zero_point_energy_kJ_per_mol": 23.4, "symmetry_number": 1, "searched": {"relaxations by the learned potential": 88, "constitutions ranked by DFT": 1, "forms that DFT began to relax": 1}, "its_clusters_with_outer_waters": [{"hydrogen_bonds_given_to_the_outer_waters": 1, "hydrogen_bonds_taken_from_them": 2, "ωB97M-V_charge_on_them_e": 0.17, "ωB97M-V_chemical_potential_less_that_with_no_outer_waters_kJ_per_mol": -12.1}, {"hydrogen_bonds_given_to_the_outer_waters": 1, "hydrogen_bonds_taken_from_them": 1, "ωB97M-V_charge_on_them_e": 0.16, "ωB97M-V_chemical_potential_less_that_with_no_outer_waters_kJ_per_mol": -9.1}, {"hydrogen_bonds_given_to_the_outer_waters": 1, "hydrogen_bonds_taken_from_them": 2, "ωB97M-V_charge_on_them_e": 0.17, "ωB97M-V_chemical_potential_less_that_with_no_outer_waters_kJ_per_mol": -8.6}]}, {"species": "[RuO₂F(OH)(H₂O)]", "spin": "triplet", "spins_tried": ["triplet", "singlet"], "ωB97M-V_⟨S²⟩": 2.01, "coordination_number": 5, "shape": "trigonal bipyramidal", "opposite_each_other": ["F and H₂O"], "bonds_to_the_centre": [{"donor": "F", "B3LYP-D4_lengths_Å": [1.933], "ωB97M-V_bond_orders": [0.45]}, {"donor": "O", "B3LYP-D4_lengths_Å": [1.709, 1.71], "ωB97M-V_bond_orders": [1.5, 1.5]}, {"donor": "OH", "B3LYP-D4_lengths_Å": [1.867], "ωB97M-V_bond_orders": [0.7]}, {"donor": "H₂O", "B3LYP-D4_lengths_Å": [2.115], "ωB97M-V_bond_orders": [0.29]}], "ωB97M-V_charges_e": {"Ru": 1.85, "F": -0.62, "O, on average": -0.53, "H₂O": 0.22, "OH": -0.38}, "ωB97M-V_spin_on_the_centre": 0.94, "most_positive_proton": {"on": "O", "ωB97M-V_charge_e": 0.454, "B3LYP-D4_bond_length_Å": 0.975}, "ωB97M-V_levels_eV": {"highest filled": -10.351, "lowest empty": -2.096}, "ωB97M-V_dipole_D": 8.6, "ωB97M-V_SMD_solvation_energy_kJ_per_mol": -100.8, "B3LYP-D4_zero_point_energy_kJ_per_mol": 124.2, "symmetry_number": 1, "searched": {"relaxations by the learned potential": 264, "constitutions ranked by DFT": 10, "forms that DFT began to relax": 13}, "other_forms": [{"form": "[RuOF(OH)₃]", "spin": "singlet", "shape": "trigonal bipyramidal", "donors": {"F": 1, "OH": 3, "O": 1}, "free_energy_above_it_with_no_outer_waters_kJ_per_mol": {"ωB97M-V": -6.4, "PBE0-D3(BJ)": -0.8, "r²SCAN-D4": -6.7, "LC-ωPBE-D3(BJ)": 3.6}}, {"form": "[RuO₂F(OH)(H₂O)]", "spin": "singlet", "shape": "trigonal bipyramidal", "donors": {"F": 1, "OH": 1, "O": 2, "H₂O": 1}, "free_energy_above_it_with_no_outer_waters_kJ_per_mol": {"ωB97M-V": 4.4, "PBE0-D3(BJ)": 11.0, "r²SCAN-D4": 7.0, "LC-ωPBE-D3(BJ)": 16.6}}], "B3LYP-D4_harmonic_wavenumbers_cm⁻¹": "128 173 203 236 242 253 287 305 406 410 534 650 665 826 867 910 920 1601 3682 3697 3769", "B3LYP-D4_atoms_Å": "Ru 0.000 0.000 0.000; F -1.187 -1.495 0.298; O 1.418 -0.913 0.281; O -0.530 0.856 1.382; O 1.202 1.656 -0.532; O -0.790 0.181 -1.682; H 0.687 2.469 -0.693; H 1.725 1.504 -1.341; H -1.487 -0.491 -1.817", "forms_compared_with_outer_waters": {"about": "Each is from its own search, and as DFT left it. Their free energies are by ωB97M-V and the learned potential's vibrations, and are unsure by about 10 kJ/mol. ", "forms": [{"form": "[RuO₂F(OH)(H₂O)]", "spin": "triplet", "shape": "trigonal bipyramidal", "donors": {"F": 1, "O": 2, "H₂O": 1, "OH": 1}, "free_energy_kJ_per_mol": 0}, {"form": "[RuOF(OH)₃]", "spin": "singlet", "shape": "trigonal bipyramidal", "donors": {"F": 1, "OH": 3, "O": 1}, "free_energy_kJ_per_mol": 39}, {"form": "[RuOF(OH)₃(H₂O)]", "spin": "singlet", "shape": "octahedral", "donors": {"F": 1, "OH": 3, "O": 1, "H₂O": 1}, "free_energy_kJ_per_mol": 44}]}, "its_clusters_with_outer_waters": [{"hydrogen_bonds_given_to_the_outer_waters": 3, "hydrogen_bonds_taken_from_them": 3, "ωB97M-V_charge_on_them_e": 0.23, "B3LYP-D4_bonds_to_the_centre_Å": {"F": [1.97], "O": [1.71, 1.711], "OH": [1.864], "H₂O": [2.038]}, "ωB97M-V_chemical_potential_less_that_with_no_outer_waters_kJ_per_mol": -9.4}], "the_first_cluster's_B3LYP-D4_atoms_Å": "Ru 0.000 0.000 0.000; F -1.332 -1.452 -0.030; O 1.283 -1.106 0.229; O -0.633 0.640 1.456; O 1.332 1.539 -0.103; O -0.598 0.483 -1.699; H 0.976 2.500 -0.041; H 1.974 1.507 -0.884; H -1.366 -0.069 -2.081; O 0.428 4.692 -2.568; H 0.023 5.529 -2.840; H -0.146 3.967 -2.944; O 2.657 3.611 -3.702; H 3.366 4.227 -3.940; H 1.929 4.156 -3.311; O 0.703 4.006 0.078; H 1.609 4.314 0.333; H 0.573 4.327 -0.847; O 3.281 4.601 0.793; H 3.673 5.355 0.327; H 3.810 3.817 0.505; O 4.656 2.326 0.059; H 4.214 1.923 -0.719; H 5.573 2.474 -0.217; O 1.233 1.847 -5.261; H 1.287 1.945 -6.223; H 1.845 2.518 -4.875; O 1.473 -0.277 -3.509; H 1.389 0.339 -4.271; H 0.733 -0.028 -2.917; O -0.876 2.567 -3.554; H -0.237 2.286 -4.246; H -0.763 1.903 -2.841; O -2.491 -0.859 -2.892; H -2.136 -1.781 -2.790; H -2.413 -0.652 -3.836; O -1.297 -3.184 -2.177; H -0.421 -3.141 -2.630; H -1.174 -2.717 -1.326; O 3.063 1.455 -2.060; H 2.968 2.259 -2.628; H 2.671 0.724 -2.595; O 1.112 -2.993 -3.533; H 1.010 -3.323 -4.438; H 1.271 -2.022 -3.629"}], "notes_on_the_results": {"doubts": ["[RuO(OH)₄]: In a cluster with outer waters: It has an imaginary wavenumber of 113i cm⁻¹, which was counted as real, so it may not be a minimum."]}, "run_times": ["a search by a learned potential (OrbMol-v2, with a cheap continuum), with single points by B3LYP-D4 in C-PCM water in PySCF, 4 runs (2 to 13 atoms): 18 to 160 s each on 8 vCPUs (AMD EPYC).", "relaxation of the likeliest forms by B3LYP-D4 in C-PCM water, in PySCF, 6 runs (10 to 13 atoms): 38 to 590 s each on 8 vCPUs (AMD EPYC, Intel Xeon).", "a search by a learned potential (OrbMol-v2, with a cheap continuum), with single points and forces by B3LYP-D4 in C-PCM water in PySCF, 5 runs (12 to 13 atoms): 103 to 217 s each on 8 vCPUs (AMD EPYC, Intel Xeon).", "relaxation of the likeliest forms by B3LYP-D4 in C-PCM water, in PySCF, 3 runs (2 to 10 atoms): 16 to 259 s each on 4 vCPUs (AMD EPYC, Intel Xeon).", "vibrations by B3LYP-D4 in C-PCM water, in PySCF, 7 runs (2 to 10 atoms): 5 to 292 s each on 4 vCPUs (AMD EPYC, Intel Xeon).", "def2-TZVPD single points in PySCF, in four functionals in SMD water, and in ωB97M-V also in C-PCM and a vacuum, 15 runs (2 to 13 atoms): 9 to 426 s each on 4 vCPUs (AMD EPYC, Intel Xeon).", "a search for forms with more bound waters by a learned potential (OrbMol-v2, with a cheap continuum), with single points by B3LYP-D4 in C-PCM water in PySCF, 2 runs (12 to 13 atoms): 35 to 36 s each on 8 vCPUs (AMD EPYC, Intel Xeon).", "a search of outer waters by a learned potential (OrbMol-v2, with a cheap continuum), 12 runs (38 to 48 atoms): 374 to 1,074 s each on 32 vCPUs (AMD EPYC, Intel Xeon).", "relaxation with outer waters by B3LYP-D4 in C-PCM water, in PySCF, 21 runs (38 to 48 atoms): 313 to 2,167 s each on 16 vCPUs (AMD EPYC, Intel Xeon).", "a search of outer waters by a learned potential (OrbMol-v2, with a cheap continuum), with a closed-shell stand-in for the centre, 9 runs (45 to 48 atoms): 616 to 1,390 s each on 32 vCPUs (AMD EPYC, Intel Xeon).", "def2-TZVPD single points in PySCF, in three functionals in SMD water, 9 runs (45 to 48 atoms): 940 to 1,621 s each on 16 vCPUs (AMD EPYC, Intel Xeon).", "vibrations with outer waters by B3LYP-D4 in C-PCM water, in PySCF, 11 runs (38 to 46 atoms): 856 to 1,577 s each on 32 vCPUs (AMD EPYC, Intel Xeon).", "def2-TZVPD single points in PySCF, in three functionals in SMD water, 3 runs (38 atoms): 551 to 857 s each on 8 vCPUs (AMD EPYC, Intel Xeon)."]}